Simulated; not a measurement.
{"formula": "La2AgAu", "space_group": "Pmn2_1", "property": "optical response and colour of a metal", "method": {"name": "r²SCAN", "program": "dft", "known_error": "In our tests on 21 metals, its reflectance near 633 nm missed the measured one by 4 percentage points in the median, but by 19 to 28 in copper, TiN and AuAl₂, and in an earlier test by 38 in VN."}, "notes": ["The spectrum is that of independent particles, without local fields or spin–orbit coupling. The free electrons' damping isn't calculated, but taken as 0.1 eV. The transitions between bands are smeared by 0.1 eV, and their lifetimes, which would smooth peaks and dips, are left out.", "A reflectance is a flat surface's at normal incidence, and the colour is that of its mirror reflection in daylight. They and ε are means over polarisations. The film is free-standing and has that mean ε, and the sunlight is AM1.5G. The sphere is far smaller than the wavelength, and a value for a range is a mean over photon energy.", "r²SCAN puts the filled d bands of Ag and Au too high, so any transitions from them begin too low, in a true metal by some tenths of an eV. r²SCAN misplaces the f levels of La, so the transitions from or to them are unreliable.", "The lowest plasmon is taken as the first energy at which ε₁ rises through zero with an ε₂ under 2, or under 5 if that zero is sharp. The strongest peak of energy loss can lie far higher. Over 8 eV ε₁ often grazes zero, so the plasmon can be many eV wide, and another zero could have counted. Its energy hasn't been tested against measurement."], "structure": {"cell": {"a": 4.919, "b": 7.684, "c": 5.939}, "sites": [["La", "2a", 0, 0.0639, 0], ["La", "2a", 0, 0.5667, 0.2174], ["Ag", "2a", 0, 0.7121, 0.7185], ["Au", "2a", 0, 0.2111, 0.5003]], "relaxed_in": "r²SCAN", "starting_structure": "a calculated one from the Open Quantum Materials Database"}, "values": {"unscreened_plasma_energy_of_free_electrons_eV": 2.52, "least_unscreened_plasma_energy_over_polarisations_eV": 2.31, "polarisation_of_plasmon_and_onset": "along c", "lowest_plasmon_eV": 11.05, "interband_onset_eV": null, "reflectance_percent": {"450 nm": 46, "550 nm": 55, "633 nm": 62, "650 nm": 62}, "permittivity_at_633_nm": {"ε1": -8.1, "ε2": 13}, "interband_ε2": {"0.5 eV": 76, "0.75 eV": 54, "1 eV": 42, "1.25 eV": 34, "1.5 eV": 23, "2 eV": 13, "3 eV": 7.3, "5 eV": 5.8}, "plasmonic_quality_−ε1/ε2_at_633_nm": 0.6, "colour_CIELAB": {"L*": 79, "a*": 4, "b*": 10, "C*": 11}, "sunlight_absorbed_by_an_opaque_piece_percent": 39, "daylight_through_a_10_nm_film_percent": 39, "width_of_hyperbolic_range_eV": 0.0, "absorption_of_a_small_sphere_in_water_um2_per_um3": {"400 to 700 nm": 27, "700 to 1350 nm": 5.2}, "mean_interband_ε2_from_800_to_2500_nm": 44}, "ground_state": {"method": "r²SCAN", "program": "dft", "energy_above_hull_meV_per_atom": 0, "magnetic_order": "none"}, "notes_on_the_results": {"notes": ["The free electrons' plasma energy is 2.52 eV (2.3 along a, 2.5 along b and 2.7 along c). The plasmon is given for light polarised along c, where the crystal conducts best. That polarisation's ε₁ first rises through zero at 4.34 eV, but with an ε₂ of 3.2 that is too damped to count as a plasmon. With such a loss a zero counts only if its width is under a fifth of its energy, and this one's width is 1.37 eV. The lowest zero that is sharp, or has little loss, is the plasmon at 11.05 eV.", "Up to 8 eV, the mean ε₂ of the transitions between bands has local peaks of 6.1 at 4.9 eV and 6.2 at 5.8 eV. For light polarised along c, the ε₂ of the transitions between bands is already over 1 at 0.3 eV, the lowest energy that is looked at, so no onset is given. A clear window, in which it stays under 1 just above the plasmon, is looked for only where the plasmon lies under 5 eV.", "At 633 nm, by axis, ε is −4.2 + 13i along a, −9.9 + 12i along b and −10 + 15i along c. Depending on the polarisation, it reflects 54% along a, 66% along b and 65% along c, a contrast of 12 points.", "Between 0.5 and 5 eV, a small sphere of it in water absorbs with its most prominent peak at 3.96 eV, where its cross-section for each volume is 77 μm² per μm³ and ε is −2.7 + 3.6i for the polarisation that absorbs most. The sphere's plasmon needs ε₁ near −3.5 and a small ε₂.", "From 2.77 eV to 3.86 eV, ε₁ is negative for one polarisation and positive for another, and that is the widest of several such stretches. But to count as hyperbolic it has to be larger in size than ε₂ in both, and no such range is 0.05 eV wide. Within that stretch it comes nearest at 3.40 eV, where ε is 3.2 + 7.4i along a, −0.28 + 7.1i along b and −3.7 + 6.4i along c."]}, "run_times": {"this_property": ["r²SCAN single point with independent-particle optics (8 atoms, 280 k-points, 140-point k-mesh for the optics, 172 bands, k·p interpolation between the k-points): 4.0 min on 4 vCPUs (Intel Xeon)."]}}